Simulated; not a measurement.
{"material": "P2₁/c MoO₂(10-1) on P6₃mc MoN(11-20)", "family": "joints between two conductors", "design": {"substrate": "MoN", "film": "MoO2", "fit": 1}, "method": "One abrupt interface between two stoichiometric slabs in vacuum, at 0 K, with the film strained to the substrate. Indices are on the axes of each space group's standard setting. Each crystal was relaxed beforehand in r²SCAN+rVV10 in VASP. The learned potential PET-MAD ranked its faces and endings, and with D3 chose the arrangement, and but for magnetic metals and some other magnets set the film's thinning and inner displacements and each slab's far face, which DFT holds as they are. r²SCAN+rVV10 in our DFT code (PAW, 480 eV, dipole correction) relaxed up to 6 Å on each side of the interface, and the same atoms of each slab alone, for up to three pairs of endings. The values are those of the pair with the highest work of separation less the cost of its two cuts, which is the potential's less what the bare slabs gain in DFT.", "check_against_measurements": {"summary": "The works were compared with published values for 30 pairs. The 6 pairs of solid elements, whose values rest on estimated surface energies, were 0.27 J/m² off (root mean square), but the 24 of a metal on a carbide, nitride or boride, mostly measured as liquid drops and then raised by 28% (the median by which the solid metals' calculated surface energies exceed their liquids' measured surface tensions), were 1.3 J/m² too high on average, and their differences hardly beat predicting none (1.15 against 1.26 J/m²). The work functions of 41 faces, nearly all of elements, were 0.31 eV off, and 0.11 eV too low on average. Works between other compounds, and the distance, are unchecked. About a fifth of the library was added after this comparison: most of its magnets, ordered alloys and semimetals, every crystal of over 24 atoms, and those with Pr, Nd or a noble gas.", "properties": {"work of separation": {"bar": "missed, with an error in a change of 1.18 J/m², against a bar of 0.45 and 1.44 for predicting no change", "least_change_taken_as_resolved": "1.45 J/m²"}, "contact potential": {"bar": "missed, with an error in a change of 0.41 eV, against a bar of 0.30 and 0.82 for predicting no change", "least_change_taken_as_resolved": "0.45 eV"}}}, "warnings": ["MoO₂ is taken to have no magnetic order, and so has no spin here, whether or not r²SCAN would give it a moment.", "Nothing tests how far the two crystals would react in time, or whether this interface could be grown. Other faces, endings or oxygen contents can give very different values."], "substrate": {"formula": "MoN", "space_group": "P6_3mc", "lattice_lengths_A": [5.733, 5.733, 5.637], "face": "(11-20)", "cells_in_the_ending": 1, "outer_planes_before_relaxing": "Mo₄N₄, Mo₄N₄ at 1.5 Å, Mo₄N₄ at 3.0 Å", "on_the_relaxed_bare_face": "each element's outermost atom lies at a depth of 0.0 Å for N and 0.1 Å for Mo", "bare_work_function_eV": 4.12}, "film": {"formula": "MoO2", "space_group": "P2_1/c", "lattice_lengths_A": [5.534, 4.865, 5.636], "face": "(10-1)", "cells_in_the_ending": 1, "outer_planes_before_relaxing": "O₂, Mo₂ at 1.1 Å, O₂ at 2.2 Å, O₂ at 2.5 Å (the cut goes through a plane of O₃, and leaves it partly filled, with O₂)", "on_the_relaxed_bare_face": "each element's outermost atom lies at a depth of 0.0 Å for O and 1.2 Å for Mo", "note": "The lattice lengths are the unstrained crystal's, and the bare levels the strained film's.", "bare_work_function_eV": 4.79}, "fit": "2 cells of MoO₂(10-1) on 1 of MoN(11-20), with [101] along [0001], in 56.0 Å² and 140 atoms; the film is strained by +2.1% and +1.2% in the plane and −2.3% along its normal", "values": {"work_of_separation_J_per_m2": 2.47, "shortest_distance_across_A": 1.88, "contact_potential_eV": 0.67}, "standard_errors": {}, "definitions": {"work_of_separation_J_per_m2": "The energy to part the interface into two relaxed slabs, with the film still strained.", "shortest_distance_across_A": "The shortest distance between an atom of the substrate and one of the film.", "contact_potential_eV": "The film's work function less the substrate's, on the bare faces that join."}, "search": ["the learned potential PET-MAD, with D3's dispersion, relaxed 64 placings of 3 pairs of endings, and has a work of separation of 2.35 J/m² for this one", "MoN ends, before relaxing and in one cell of its face, in Mo₄N₄, Mo₄N₄ at 1.5 Å, Mo₄N₄ at 3.0 Å", "MoO₂ ends, before relaxing and in one cell of its face, in O₂, Mo₂ at 1.1 Å, O₂ at 2.2 Å, O₂ at 2.5 Å (the cut goes through a plane of O₃, and leaves it partly filled, with O₂)"], "other_endings": ["in the same DFT with MoN ending in Mo₄N₄, Mo₄N₄ at 1.4 Å, Mo₄N₄ at 2.9 Å, which ranks 0.14 J/m² behind: contact potential +0.64 eV and work of separation 2.36 J/m², with a bare work function of 4.14 eV for MoN and O–Mo nearest across (its joined cell's furthest atom, of O, moved 0.75 Å)", "in the same DFT with MoN ending in Mo₂N₂, Mo₄N₄ at 1.5 Å, Mo₄N₄ at 3.0 Å (the cut goes through a plane of Mo₄N₄, and leaves it partly filled, with Mo₂N₂), which ranks 0.74 J/m² behind: contact potential +0.47 eV and work of separation 1.84 J/m², with a bare work function of 4.31 eV for MoN and O–Mo nearest across (its joined cell's furthest atom, of O, moved 1.04 Å)"], "bonding": "shortest distance across 1.88 Å (O–Mo, the film's atom first); contacts within 1.17 times their covalent radii and 0.7 Å of both atoms' shortest: O–Mo 7.1 per nm² at 1.88–1.94 Å, Mo–N 3.6 per nm² at 2.18–2.22 Å", "structure": {"cell_A": [[5.637, 0.0, 0.0], [0.0, 9.93, 0.0], [0.0, 0.0, 40.32]], "symbols": "Mo Mo Mo Mo N N N N Mo Mo N N N N Mo Mo Mo Mo Mo Mo N N N N Mo Mo N N N N Mo Mo Mo Mo Mo Mo N N N N Mo Mo N N N N Mo Mo Mo Mo Mo Mo N N N N Mo Mo N N N N Mo Mo Mo Mo Mo Mo N N N N Mo Mo N N N N Mo Mo O O Mo Mo O O O O Mo Mo O O O O Mo Mo O O O O Mo Mo O O O O Mo Mo O O O O Mo Mo O O O O Mo Mo O O O O Mo Mo O O O O Mo Mo O O O O Mo Mo O O", "substrate_atoms": 80, "positions_from_the_learned_potential_A": [[2.81, 4.91, 7.4], [5.63, 5.02, 7.4], [5.63, 9.92, 7.42], [2.82, 0.0, 7.42], [1.37, 8.41, 7.2], [4.19, 1.51, 7.2], [1.42, 3.44, 7.19], [4.24, 6.48, 7.2], [2.83, 7.45, 8.29], [0.01, 2.47, 8.29], [4.28, 4.1, 8.61], [1.46, 5.82, 8.62], [4.22, 9.06, 8.63], [1.4, 0.86, 8.63], [2.82, 2.51, 8.66], [0.0, 7.42, 8.66], [2.83, 0.03, 10.07], [0.01, 9.9, 10.07], [5.63, 5.07, 10.06], [2.81, 4.86, 10.06], [1.28, 3.29, 10.01], [4.1, 6.63, 10.01], [1.48, 8.26, 10.01], [4.3, 1.67, 10.01], [2.82, 2.52, 11.32], [5.64, 7.41, 11.32], [4.27, 9.11, 11.48], [1.45, 0.82, 11.48], [4.26, 4.14, 11.47], [1.44, 5.79, 11.47], [2.82, 7.51, 11.57], [5.64, 2.42, 11.57], [2.79, 4.97, 12.91], [5.61, 4.97, 12.91], [0.01, 0.13, 12.91], [2.83, 9.8, 12.91], [1.28, 8.28, 12.91], [4.1, 1.66, 12.91], [1.46, 3.31, 12.91], [4.27, 6.62, 12.91], [2.83, 7.51, 14.23], [0.01, 2.42, 14.23], [4.27, 4.14, 14.34], [1.46, 5.79, 14.34], [4.27, 9.1, 14.34], [1.46, 0.83, 14.34], [2.83, 2.55, 14.46], [0.01, 7.38, 14.46], [2.83, 9.91, 15.78], [0.0, 0.01, 15.83], [5.64, 5.1, 15.73], [2.82, 4.84, 15.81], [1.28, 3.32, 15.75], [4.11, 6.62, 15.75], [1.44, 8.29, 15.74], [4.25, 1.65, 15.75], [2.82, 2.54, 17.09], [5.63, 7.41, 17.06], [4.26, 9.09, 17.22], [1.46, 0.83, 17.19], [4.3, 4.12, 17.2], [1.44, 5.81, 17.17], [2.81, 7.52, 17.24], [5.63, 2.39, 17.22], [2.8, 5.01, 18.6], [5.58, 4.96, 18.82], [0.01, 0.14, 18.64], [2.83, 9.84, 18.69], [1.31, 8.3, 18.63], [4.15, 1.66, 18.6], [1.41, 3.34, 18.61], [4.26, 6.63, 18.6], [2.74, 7.43, 19.96], [0.07, 2.47, 19.96], [4.24, 4.1, 20.14], [1.37, 5.82, 19.85], [4.22, 9.05, 20.11], [1.45, 0.86, 19.85], [2.79, 2.47, 20.02], [5.63, 7.4, 20.02], [3.07, 8.11, 33.13], [0.14, 8.66, 32.8], [1.7, 8.09, 31.82], [4.31, 8.15, 31.67], [0.18, 7.0, 30.93], [2.95, 6.96, 30.76], [1.61, 9.49, 30.59], [4.31, 9.57, 30.45], [0.3, 5.6, 29.47], [2.8, 0.58, 29.34], [4.4, 6.53, 28.47], [1.49, 6.66, 28.32], [0.14, 9.11, 28.21], [2.88, 9.02, 28.04], [4.49, 8.02, 27.14], [1.34, 8.11, 26.97], [2.94, 7.06, 26.18], [0.06, 6.93, 26.02], [4.34, 9.42, 25.75], [1.43, 9.54, 25.61], [3.05, 5.66, 24.78], [5.51, 0.61, 24.61], [1.51, 6.66, 23.86], [4.24, 6.87, 23.82], [2.87, 9.29, 23.23], [0.05, 9.19, 23.12], [1.59, 7.99, 22.44], [4.12, 8.09, 22.16], [5.63, 6.79, 21.82], [2.92, 6.59, 21.72], [3.07, 3.14, 33.13], [0.14, 3.69, 32.8], [1.7, 3.12, 31.82], [4.31, 3.18, 31.67], [0.18, 2.04, 30.93], [2.95, 2.0, 30.76], [1.61, 4.53, 30.59], [4.31, 4.61, 30.45], [0.3, 0.63, 29.47], [2.8, 5.55, 29.34], [4.4, 1.57, 28.47], [1.49, 1.69, 28.32], [0.14, 4.14, 28.21], [2.88, 4.05, 28.04], [4.49, 3.06, 27.14], [1.34, 3.14, 26.97], [2.94, 2.09, 26.17], [0.06, 1.97, 26.02], [4.34, 4.46, 25.76], [1.43, 4.58, 25.61], [3.05, 0.69, 24.77], [5.51, 5.58, 24.61], [1.51, 1.69, 23.86], [4.24, 1.9, 23.82], [2.86, 4.32, 23.25], [0.04, 4.24, 23.12], [1.56, 3.03, 22.45], [4.09, 3.14, 22.18], [5.61, 1.86, 21.8], [2.9, 1.62, 21.73]], "relaxed_positions_A": [[2.81, 4.91, 7.4], [5.63, 5.02, 7.4], [5.63, 9.92, 7.42], [2.82, 0.0, 7.42], [1.37, 8.41, 7.2], [4.19, 1.51, 7.2], [1.42, 3.44, 7.19], [4.24, 6.48, 7.2], [2.83, 7.45, 8.29], [0.01, 2.47, 8.29], [4.28, 4.1, 8.61], [1.46, 5.82, 8.62], [4.22, 9.06, 8.63], [1.4, 0.86, 8.63], [2.82, 2.51, 8.66], [0.0, 7.42, 8.66], [2.83, 0.03, 10.07], [0.01, 9.9, 10.07], [5.63, 5.07, 10.06], [2.81, 4.86, 10.06], [1.28, 3.29, 10.01], [4.1, 6.63, 10.01], [1.48, 8.26, 10.01], [4.3, 1.67, 10.01], [2.82, 2.52, 11.32], [5.64, 7.41, 11.32], [4.27, 9.11, 11.48], [1.45, 0.82, 11.48], [4.26, 4.14, 11.47], [1.44, 5.79, 11.47], [2.82, 7.51, 11.57], [5.64, 2.42, 11.57], [2.79, 4.97, 12.91], [5.61, 4.97, 12.91], [0.01, 0.13, 12.91], [2.83, 9.8, 12.91], [1.28, 8.28, 12.91], [4.1, 1.66, 12.91], [1.46, 3.31, 12.91], [4.27, 6.62, 12.91], [2.83, 7.51, 14.23], [0.01, 2.42, 14.23], [4.27, 4.14, 14.34], [1.46, 5.79, 14.34], [4.27, 9.1, 14.34], [1.46, 0.83, 14.34], [2.83, 2.55, 14.46], [0.01, 7.38, 14.46], [2.79, 9.91, 15.73], [-0.03, 0.02, 15.78], [5.65, 5.11, 15.8], [2.83, 4.84, 15.78], [1.29, 3.32, 15.75], [4.1, 6.63, 15.77], [1.44, 8.29, 15.74], [4.24, 1.65, 15.74], [2.83, 2.55, 17.1], [5.65, 7.41, 17.08], [4.28, 9.14, 17.22], [1.47, 0.81, 17.18], [4.28, 4.11, 17.2], [1.47, 5.83, 17.19], [2.84, 7.59, 17.26], [5.65, 2.36, 17.19], [2.81, 4.95, 18.63], [5.62, 4.99, 18.64], [0.04, 0.18, 18.64], [2.85, 9.85, 18.73], [1.32, 8.32, 18.63], [4.15, 1.69, 18.65], [1.41, 3.34, 18.58], [4.22, 6.65, 18.62], [2.79, 7.58, 19.95], [0.1, 2.48, 19.9], [4.29, 4.16, 20.15], [1.45, 5.85, 19.85], [4.3, 9.07, 20.14], [1.48, 0.92, 19.84], [2.81, 2.63, 19.98], [5.74, 7.27, 19.96], [3.06, 8.48, 33.16], [0.13, 9.02, 32.84], [1.69, 8.46, 31.85], [4.3, 8.51, 31.7], [0.17, 7.37, 30.97], [2.94, 7.33, 30.8], [1.59, 9.86, 30.62], [4.3, 9.94, 30.49], [0.29, 5.97, 29.5], [2.78, 0.95, 29.37], [4.39, 6.9, 28.51], [1.47, 7.03, 28.35], [0.13, 9.48, 28.25], [2.87, 9.39, 28.08], [4.48, 8.39, 27.18], [1.33, 8.48, 27.01], [2.94, 7.44, 26.19], [0.04, 7.3, 26.04], [4.31, 9.8, 25.79], [1.41, 9.92, 25.64], [3.03, 6.02, 24.8], [5.49, 0.98, 24.64], [1.49, 7.01, 23.9], [4.22, 7.26, 23.84], [2.83, 9.65, 23.3], [0.0, 9.54, 23.12], [1.55, 8.34, 22.49], [4.0, 8.47, 22.26], [5.58, 7.21, 21.83], [2.88, 6.9, 21.77], [3.06, 3.51, 33.16], [0.13, 4.06, 32.84], [1.69, 3.49, 31.85], [4.3, 3.55, 31.7], [0.17, 2.41, 30.97], [2.94, 2.36, 30.8], [1.59, 4.9, 30.62], [4.3, 4.98, 30.49], [0.29, 1.0, 29.5], [2.78, 5.91, 29.37], [4.39, 1.94, 28.51], [1.47, 2.06, 28.35], [0.13, 4.51, 28.25], [2.87, 4.42, 28.08], [4.48, 3.43, 27.18], [1.33, 3.51, 27.01], [2.94, 2.47, 26.2], [0.04, 2.34, 26.04], [4.32, 4.83, 25.79], [1.41, 4.95, 25.64], [3.02, 1.06, 24.81], [5.5, 5.95, 24.64], [1.48, 2.05, 23.9], [4.21, 2.29, 23.84], [2.82, 4.67, 23.3], [-0.0, 4.58, 23.11], [1.52, 3.38, 22.49], [3.99, 3.51, 22.22], [5.56, 2.27, 21.81], [2.85, 1.94, 21.76]], "largest_force_eV_per_A": 0.071}, "run_times": ["structure search with the learned potential PET-MAD and D3 (140 atoms): 606 s on 16 vCPUs (AMD EPYC).", "r²SCAN+rVV10 relaxation of a slab in our DFT code, 7 runs (60 to 140 atoms): 168 to 1,157 s each on 16 vCPUs (AMD EPYC, Intel Xeon).", "r²SCAN+rVV10 single point of a slab in our DFT code, 7 runs (60 to 140 atoms): 58 to 551 s each on 16 vCPUs (AMD EPYC, Intel Xeon)."]}